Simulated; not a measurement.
{"formula": "Pt6InGa", "space_group": "P4/mmm", "property": "orbital make-up of the electronic states", "method": {"name": "r²SCAN, with Löwdin's projections of the states", "program": "our DFT code", "known_error": "In our tests on 61 crystals, our DFT code and VASP agreed within 0.05 eV on a centre and 1 point on a share nine times in ten, but another choice of orbitals often changes a share by 10 to 60% of itself, and typically moves a centre by 0.1 eV, or by 0.3 for an early metal's d and 0.7 for a metal's p."}, "notes": ["Our DFT code projects the states on free atoms' orbitals, made orthogonal by Löwdin's method, and our own script averages over energy, so counts and shares are approximate.", "A shell's centre is the mean energy of the middle 80% of its filled states, over all its element's atoms, and its marks are the means around their 10% and 90% points. Its count includes its share of the bonds, so a formally empty shell has one too.", "Energies are from the Fermi level, and states are counted down to −12 eV, or −17 for In 5s, In 5p, Ga 4s and Ga 4p. A shell may have gaps between its marks, so its centre is a mean and needn't be a level. Weight in a distant band can pull a mark far out, and the centre too.", "Densities of states are of both spins, and are converged to about 5%, except beside narrow peaks and in dips. Those at the Fermi level are averaged over about 0.1 eV, so beside a steep edge they take in its tail.", "The rest of the states lies in shells that aren't named, such as most elements' outer s, or in no orbital, as between the atoms. Most metals' empty p shells aren't projected on, so their neighbours' counts and shares take in part of that weight.", "These states are calculated without spin–orbit coupling, which would split In 5p and Pt 5d."], "structure": {"cell": {"a": 3.966, "c": 7.912}, "sites": [["Pt", "1a", 0, 0, 0], ["Pt", "1b", 0, 0, 0.5], ["Pt", "4i", 0, 0.5, 0.2598], ["In", "1c", 0.5, 0.5, 0], ["Ga", "1d", 0.5, 0.5, 0.5]], "relaxed_in": "r²SCAN", "starting_structure": "a calculated one from the Alexandria database"}, "values": {"filled_shells": {"Pt 5d": {"electrons_per_atom": 8.9, "centre_eV": -3.28, "lower_mark_eV": -5.8, "upper_mark_eV": -1.0}, "In 5s": {"electrons_per_atom": 1.2, "centre_eV": -6.34, "lower_mark_eV": -9.1, "upper_mark_eV": -0.5}, "In 5p": {"electrons_per_atom": 2.1, "centre_eV": -4.74, "lower_mark_eV": -7.8, "upper_mark_eV": -1.6}, "Ga 4s": {"electrons_per_atom": 1.3, "centre_eV": -6.71, "lower_mark_eV": -9.7, "upper_mark_eV": -0.6}, "Ga 4p": {"electrons_per_atom": 2.1, "centre_eV": -4.94, "lower_mark_eV": -7.7, "upper_mark_eV": -1.7}}, "states_at_the_fermi_level_per_eV_per_atom": 0.76, "mean_states_per_eV_per_atom_in_ranges_from_the_fermi_level": {"−1.5 to 0 eV": 0.91, "−0.3 to 0 eV": 0.73, "0 to 0.3 eV": 0.6, "0 to 1.5 eV": 0.25}, "shares_at_the_fermi_level_percent": {"Pt 5d": 86, "In 5s": 3, "Ga 4p": 2, "In 5p": 2, "Ga 4s": 2, "the rest": 5}, "states_at_the_fermi_level_per_eV_per_atom_of_its_element": {"Pt 5d": 0.87, "In 5s": 0.19, "In 5p": 0.12, "Ga 4s": 0.11, "Ga 4p": 0.14}}, "ground_state": {"method": "r²SCAN", "program": "our DFT code", "energy_above_hull_meV_per_atom": 14, "magnetic_order": "none"}, "notes_on_the_results": {"notes": ["Within 1.5 eV of the Fermi level the density of states, per eV and atom and averaged over about 0.1 eV, is highest (1.61) at the lower end of that range. Within 1.5 eV of the Fermi level it is lowest (0.060) at +0.75 eV."]}, "run_times": {"this_property": ["Our DFT code, r²SCAN single point with density of states (8 atoms, 405 k-points, 2,601-point k-mesh for the density of states): 16 s on 16 vCPUs (AMD EPYC)."]}}